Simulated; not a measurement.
{"film": "amorphous In–Ga oxide (In:Ga = 2:1)", "defect": "one F in place of an O", "series": "F atoms in place of O in amorphous In–Ga oxide (In:Ga = 2:1), from site to site", "method": "Plane-wave PAW DFT in our DFT code, at the one k-point (¼, ¼, ¼) and at the film's own fixed lattice. r²SCAN found the structures, with the middle of a smooth cutoff at 330 eV in the searches and then at 540 eV. HSE06, DD-PBE0 and HISS are single points at those structures, at 510 eV. DD-PBE0 has 1/ε∞ = 0.259 of exact exchange, by the film's calculated ε∞, and HISS is a double range-separated hybrid. An even number of electrons was relaxed without spin, and then tested for a lower magnetic state in r²SCAN, but not in the hybrids. \"HSE06, relaxed\" is no single point, but has each structure converged again in HSE06. At each charge DFT relaxed starting structures about the site. Where a first round of those gave a form of the wanted sort, with an even number of electrons, a learned potential proposed more. The lowest form of that sort was taken, which needn't be the lowest in the cell. Where hops were searched, it then settled, step by step, into any lower minimum that it reaches with its charge kept, either over less than 0.2 eV or, if that minimum is no hop away, by a way no higher than its lowest hop. The film wasn't annealed about it. At +1 it's the ion F⁻ at the chosen O's site, or within 2.5 Å of it. At −1, r²SCAN searched for a form that traps two further electrons on metals, of which one lies within 4.2 Å of that site or of the ion. Where there is none, or the level (+1/−1) lies over the conduction edge, it's a shallow donor as far as this search shows, and any such trap is at most metastable. Its starts had the ion at or beside its site, so that form and level are for an ion that has had no time to diffuse away. Parting into a neutral vacancy and a distant ion is often lower, and is estimated apart, where both were calculated. That adds the vacancy's formation energy to that of the added ion that is its cell's lowest in r²SCAN, with no interaction or barrier. Charge 0 wasn't searched, since all three traps of one electron that we tested gave it to the band in a larger cell. A formation energy has the Fermi level at the same method's conduction edge, counts F from ½F₂ and O from ½O₂ at rest, and has Kumagai and Oba's correction for a charge's images. A level (q/q′) is the Fermi level at which those charges' lowest forms tie. Unless they say otherwise, levels are counted from the same method's conduction edge in the perfect cell, with its atoms at rest, so a positive one is in the band. The valence edge is that cell's highest filled level, and a level under it means that the holes would rather be in the band. Two charges' forms may lie at different places, and what is calculated from both then includes the energy of that move. The edges are from a 2×2×2 mesh through Γ. Electrons that spread over more than a quarter of the atoms are the band's, and give no value. Atoms' charges and spins, lengths and harmonic wavenumbers are r²SCAN's, the last with all but the defect's own atoms held. A free energy adds the ideal gases, those atoms' modes and an O₂'s spin states, less the chosen O's three modes for each O of the film that those atoms include or replace, and no other change in the film's vibrations or edges. To see whether the glass itself had relaxed, each of r²SCAN's forms was undone and relaxed, which can miss a gain. A form one hop away wasn't, and may include one. It's the end of a hop that was recorded, and others may end lower. In, Ga and Zn count as bonded to O, F or N within 2.65, 2.35 and 2.5 Å, and to Cl within 0.35 more. Two anions are bonded within 2.1 Å, or 2.3 with Cl. A metal's count of O leaves out an added O₂. Its bond to O is broken or made if it passes that length by 0.15 Å on both sides. Coordinates are in Å from the middle of the defect's anions, or from the O that has most of a lone hole, as are a form's distances to the chosen site and to other forms. The film's change leaves out any atom that is added or taken out, with its bonds.", "film's_making": "The film is modelled by 8 cubic, periodic and stoichiometric cells of 180 atoms, with no surface and no hydrogen of their own. A learned potential cooled each from a melt, at 10 K/ps from 1,900 to 700 K, at no pressure. r²SCAN relaxed the cells to zero pressure, though a cube keeps a shear stress of about 1 GPa, and aged them: it put a vacancy (neutral, and +2) or a proton at each O, or a hydride beside each metal atom, relaxed, undid that and relaxed again, and kept any form that was over 0.04 eV lower with no O–O or metal–metal bond. A wider search can still find lower ones. A sputtered or ALD film isn't made so, and its structure may differ.", "known_errors": "At 30 sites of ten such defects in three compositions, r²SCAN's search was repeated with up to twice the starts and other random shakes. Of their 55 forms, 51 kept their energy within 0.05 eV. The other four differed by 0.3 to 0.5 eV (20 to 35% of r²SCAN's mean gap), two each way, so a search can miss a lower form. The two that fell were among the five traps beside F or Cl, so the level (+1/−1) may well be too high, there by 0.15 eV. In cells four times as large, relaxed again in r²SCAN at the lower cutoff and with no new search, 55 formation energies moved by 0.13 eV, and 39 levels by 0.12 (root mean squares; both about 9% of that gap). Those of charged added O, of two holes and of two trapped electrons moved by up to 0.5. At the same structures, 16 r²SCAN levels differed in VASP by 0.04 eV, and 47 formation energies by 0.08 (root mean squares; 3 and 6% of that gap). From each method's conduction edge, 27 two-electron levels of added O, and of N, F or Cl in an O's place, lay on average 0.60 eV higher in r²SCAN than in the RPA with G₀W₀'s edge, and 0.42 higher in HSE06 (20 and 14% of G₀W₀'s gap). DD-PBE0's and HISS's differed from the RPA's by 2 and 4% of it (root mean squares).", "lab_check": "No energy or level of this defect in an amorphous film was compared with a measurement, so those and their trends with composition are unchecked. In crystals, the enthalpies of making ZnF₂ and GaF₃ from their metals' oxides and F₂, with O₂ given off, were compared with measured ones, at 298 K and with r²SCAN's harmonic modes. HSE06's were 2.5% off (0.05 eV for each F; a root mean square), within our bar of 0.2 eV, r²SCAN's and DD-PBE0's 3%, and HISS's 6%. In crystalline In₂O₃ and ZnO, r²SCAN's search found no form that traps further electrons. That agrees with measured films of In₂O₃ and (Mg,Zn)O, in which F is a shallow donor, though most of their F gives no carrier. HSE06's gap of amorphous InGaZnO₄ is 21% under measured ones, and DD-PBE0's and HISS's are 8 to 9% over.", "cell": {"atoms": "In48 Ga24 O108", "side_Å": 13.11, "film's_density_g/cm³": 6.44}, "site": "cell 8, site 142 (In2Ga), an O that was chosen at random, apart from its cell's others", "that_O_in_the_perfect_film": {"its_metals_(and_how_many_O_each_has)": "Ga at 1.81 Å (4 O), In at 2.14 Å (6 O), In at 2.28 Å (6 O)", "Bader_charge_e": -1.31, "electron's_potential_energy_over_the_mean_at_O_eV": 0.43, "atoms_within_3.5_Å_of_it_xyz": "O 0.00 0.00 0.00; Ga 0.89 -1.27 0.94; In -1.97 -0.60 -0.60; In 0.32 1.81 -1.34; O -1.88 1.54 -0.80; O 2.11 -1.82 -0.40; O -1.06 -1.15 -2.43; O 1.09 -0.72 2.68; O 1.58 0.44 -2.50; O -2.47 -0.78 1.74; O -0.09 -2.86 1.26; In 0.99 -1.56 -2.53; O 0.89 2.56 1.71; O 2.40 2.23 -0.69; In -1.29 2.90 1.11; Ga 2.60 1.91 1.25"}, "cell's_gap_eV": {"r²SCAN": 1.36, "HSE06": 2.33, "DD-PBE0": 3.1, "HISS": 3.3, "HSE06, relaxed": 2.37}, "calculated_static_permittivity_in_the_correction": 14.8, "charges": [{"charge": "+1", "starting_structures": "34", "it_is": "a fluoride ion", "its_anions": [{"atom": "F", "its_metals_(and_how_many_O_each_has)": "Ga at 1.97 Å (4 O), In at 2.23 Å (5 O)", "Bader_charge_e": -0.8}], "from_the_chosen_site_Å": 0.34, "film's_change": {"furthest_move": "O by 0.92 Å", "move_over_0.5_Å": "1 O", "bonds_broken": "1 In–O and 1 Ga–O", "bonds_made": "1 In–O and 1 Ga–O"}, "atoms_within_3.5_Å_xyz": "F 0.00 0.00 0.00; Ga 1.15 -1.28 0.97; In -2.05 -0.42 -0.78; O 1.92 -1.52 -0.82; O -1.74 1.71 -1.00; O 0.77 -0.44 2.58; In 0.32 2.30 -1.64; O -0.09 -2.70 1.08; O -2.47 -0.53 1.53; O -1.12 -0.93 -2.59; O 1.39 0.77 -2.73; In 0.94 -1.27 -2.77; O 0.84 2.78 1.48; O -2.20 -2.59 -0.25; Ga -1.89 -2.33 1.75", "its_own_atoms'_wavenumbers_cm⁻¹": [388, 225, 209], "formation_energy_eV": {"r²SCAN": -1.67, "HSE06": -1.57, "DD-PBE0": -1.24, "HISS": -1.22, "HSE06, relaxed": -1.53}, "of_which_the_images'_correction_in_r²SCAN_eV": 0.08, "to_add_for_a_free_energy_eV": {"against": "1 bar of F₂ and 0.2 bar of O₂", "100 °C": -0.06, "250 °C": -0.09, "400 °C": -0.11}}, {"charge": "−1", "starting_structures": "56, of which 37 shared their charge with a band, or had no bond to hold it", "it_is": "a fluoride ion, with two electrons trapped near it", "its_anions": [{"atom": "F", "its_metals_(and_how_many_O_each_has)": "Ga at 1.92 Å (2 O), In at 2.28 Å (6 O), In at 2.45 Å (5 O)", "Bader_charge_e": -0.79}], "trapped_electrons": {"of_the_highest_filled_level": "Ga with 2 O has 26% (and gains 0.71 e), In with 5 O has 9% (and gains 0.26 e)", "closest_of_those_metals": "Ga–In at 2.84 Å, against 4.71 in the perfect film"}, "from_the_chosen_site_Å": 1.18, "film's_change": {"furthest_move": "Ga by 1.91 Å", "move_over_0.5_Å": "3 Ga, 5 In and 11 O", "bonds_broken": "11 In–O and 4 Ga–O", "bonds_made": "7 In–O and 3 Ga–O"}, "atoms_within_3.5_Å_xyz": "F 0.00 0.00 0.00; Ga -0.12 1.07 1.59; In -2.02 0.01 -1.06; In 1.45 -0.46 -1.92; O -0.61 -0.47 -2.52; O -1.29 2.17 -0.96; O -0.16 -2.21 1.59; O 2.63 -0.77 -0.12; O -1.82 0.38 2.16; O -2.17 -1.86 0.25; O 0.75 -2.59 -1.27; Ga -0.64 -3.03 -0.07; O 1.00 0.51 2.99; O 1.76 1.58 -2.17; Ga -1.77 -1.52 2.28; In 0.69 3.04 -1.15", "its_own_atoms'_wavenumbers_cm⁻¹": [382, 286, 210], "trapped_electrons'_Kohn–Sham_level_from_the_conduction_edge_eV": {"r²SCAN": -0.02, "HSE06": -0.45, "DD-PBE0": -1.14, "HISS": -0.86, "HSE06, relaxed": -0.64}, "formation_energy_eV": {"r²SCAN": 1.95, "HSE06": 1.57, "DD-PBE0": 1.23, "HISS": 1.01, "HSE06, relaxed": 1.53}, "of_which_the_images'_correction_in_r²SCAN_eV": 0.07, "to_add_for_a_free_energy_eV": {"against": "1 bar of F₂ and 0.2 bar of O₂"}}], "between_the_charges'_forms_in_r²SCAN_Å": {"+1 and −1": 1.1}, "levels_from_the_conduction_edge_eV": {"(+1/−1)": {"r²SCAN": 1.81, "HSE06": 1.57, "DD-PBE0": 1.23, "HISS": 1.12, "HSE06, relaxed": 1.53}}, "stablest_of_these_charges_at_the_conduction_edge,_before_any_hop": {"r²SCAN": "+1", "HSE06": "+1", "DD-PBE0": "+1", "HISS": "+1", "HSE06, relaxed": "+1"}, "those_methods_agree_on_it": true, "formation_energy_of_this_site's_bare_vacancy,_before_any_settling_elsewhere,_by_charge_eV": {"+2": {"r²SCAN": 2.27, "HSE06": 2.34, "DD-PBE0": 3.03, "HISS": 3.38, "HSE06, relaxed": 2.44}, "0": {"r²SCAN": 3.44, "HSE06": 3.21, "DD-PBE0": 3.25, "HISS": 3.65, "HSE06, relaxed": 3.22}}, "energy_of_filling_it_from_½F₂,_with_electrons_at_the_conduction_edge_eV": {"from charge 0 to +1": {"r²SCAN": -5.11, "HSE06": -4.78, "DD-PBE0": -4.48, "HISS": -4.87, "HSE06, relaxed": -4.75}, "from charge +2 to +1": {"r²SCAN": -3.94, "HSE06": -3.91, "DD-PBE0": -4.27, "HISS": -4.6, "HSE06, relaxed": -3.97}}, "if_it_parts_into_that_vacancy_and_a_distant_ion": {"added_ions_compared_in_this_cell": 2, "formation_energy_of_the_lowest_at_−1_eV": {"r²SCAN": -3.05, "HSE06": -2.8, "DD-PBE0": -3.15, "HISS": -3.33, "HSE06, relaxed": -2.79}, "its_sum_with_the_neutral_vacancy's_eV": {"r²SCAN": 0.39, "HSE06": 0.42, "DD-PBE0": 0.09, "HISS": 0.32, "HSE06, relaxed": 0.43}, "that_sum_over_the_searched_form_at_−1_eV": {"r²SCAN": -1.56, "HSE06": -1.15, "DD-PBE0": -1.13, "HISS": -0.69, "HSE06, relaxed": -1.1}, "level_(+1/−1)_with_that_sum,_from_the_conduction_edge_eV": {"r²SCAN": 1.03, "HSE06": 0.99, "DD-PBE0": 0.67, "HISS": 0.77, "HSE06, relaxed": 0.98}}, "notes": ["At charge −1, in r²SCAN, the highest filled level lies over the conduction edge or within 0.3 eV of it, so in a larger cell the band may take its electrons.", "In r²SCAN, HSE06, DD-PBE0, HISS and relaxed HSE06 it's a shallow donor here, unless the ion can leave its site behind, and this form at −1 is at most metastable."], "note_on_the_runs": "A run of rough relaxations has up to four, with the time of all and the steps of the longest.", "run_times": ["rough r²SCAN relaxations of a search, in our DFT code, 42 runs (180 atoms): 103 to 2,753 s each on 4 vCPUs (AMD EPYC, Intel Xeon).", "relaxations with a learned potential, and not DFT (180 atoms): 8 s on one shared H100.", "r²SCAN relaxation and single point, in our DFT code, 3 runs (180 atoms): 176 to 460 s each on 8 vCPUs (AMD EPYC, Intel Xeon).", "single points in HSE06, DD-PBE0, HISS, with the search for lower states, in our DFT code, 2 runs (180 atoms): 40 s each on one H100.", "HSE06 relaxation and single point, in our DFT code, 2 runs (180 atoms): 23 s each on one H100.", "r²SCAN force constants by finite differences, in our DFT code, 3 runs (180 atoms): 214 to 422 s each on 8 vCPUs (AMD EPYC, Intel Xeon).", "the molecule F₂ in each method, with its modes, in our DFT code (2 atoms): 170 s on 8 vCPUs (AMD EPYC).", "the molecule O₂ in each method, in our DFT code (2 atoms): 82 s on one H200.", "rough r²SCAN relaxations of a search, in our DFT code (180 atoms): 48 s on 8 vCPUs (AMD EPYC).", "single points in HSE06, DD-PBE0, HISS, with the search for lower states, in our DFT code (180 atoms): 38 s on one H200.", "HSE06 relaxation and single point, in our DFT code (180 atoms): 20 s on one H200.", "single points in r²SCAN, HSE06, DD-PBE0, HISS, with the search for lower states, in our DFT code (180 atoms): 149 s on one H200.", "single points in HSE06, with the search for lower states, in our DFT code (180 atoms): 36 s on one H200."]}